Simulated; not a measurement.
{"material": "amorphous Sb₅₉S₂₉Te₁₂", "family": "selector and phase-change alloys", "design": {"base": "Sb", "second": "S", "second_percent": 29, "third": "Te", "third_percent": 12, "fourth": null, "fourth_percent": 0}, "nominal_atomic_percent": {"S": 29.0, "Sb": 59.0, "Te": 12.0}, "method": "One cell of this glass, which learned potentials quenched from the melt and DFT then relaxed. One cell's values scatter about the glass's. The melts were cooled under a load, which was chosen to bring six trial glasses near their measured densities. So fast a quench leaves more disorder than a real glass has, and the composition may really crystallise or unmix. VASP then calculated the cells in r²SCAN+rVV10 at one k-point, without spin. A cell counts as relaxed if no force is over 0.15 eV/Å. A learned potential proposes how the ions follow a strain or a field, and directions in which it slides are pinned. That can leave one cell's modulus a fifth too high. The moduli are Voigt's averages, an upper bound. Neighbours are counted within 0.4 Å of the sum of their covalent radii but not across four-membered rings, and their means are over the atoms. The mean bond length averages each kind of bond's median. The formation energy is from the elements' crystals and molecules, whose runs had their own cutoff and k-meshes, with no correction. The electrons' responses are plain r²SCAN's. The spectrum is of independent electrons on a finer mesh, with the empty bands raised by HSE06's shift. Tauc's line is fitted where α is 100,000 to 400,000 per cm. The index is at 1550 nm, from that spectrum alone. The index leaves out the defects' absorption, below the Tauc gap or under 0.25 eV in r²SCAN. A nearly gapless cell's index can be a fifth from the others'.", "check_against_measurements": {"summary": "Against measurements on chalcogenide films and glasses, this method's mean error, and its root-mean-square error in a change, were: density 3% low and 4% (32 cases, and 1 with no value); Young's modulus 14% low and 20% (32 cases); index 7% high and 11% (18 cases); dielectric constant κ 4% high and 24% (8 cases, and 2 with no value); Tauc gap 22% low and 29% (27 cases). Over amorphous materials of all sorts, they were 1% high and 2% for 50 bond lengths, and 1% high and 13% for 53 coordination numbers. Between like materials the Tauc gap did no better than predicting no change. There were too few cases to judge dielectric constant κ. No formation energy or thermal conductivity was compared.", "properties": {"density": {"bar": "met", "least_change_taken_as_resolved": "10%"}, "Young's modulus": {"bar": "missed, with an error in a change of 20%, against a bar of 13% and 44% for predicting no change", "least_change_taken_as_resolved": "22%"}, "refractive index": {"bar": "missed, with an error in a change of 11%, against a bar of 3.5% and 22% for predicting no change", "least_change_taken_as_resolved": "13%"}, "mean bond length": {"bar": "missed, with an error in a change of 2.7% among films, against a bar of 2% and 22% for predicting no change", "least_change_taken_as_resolved": "4%"}, "mean coordination number": {"bar": "missed, with an error in a change of 13% (15% among films), against a bar of 10% and 69% for predicting no change", "least_change_taken_as_resolved": "17%"}}, "failed": {"Tauc gap, between like materials": "an error in a change of 29%, against a bar of 9% and 24% for predicting no change"}}, "atoms_in_the_cell": {"S": 29, "Sb": 58, "Te": 12}, "density_g_per_cm3": 5.255, "youngs_modulus_gpa": 26.216, "mean_coordination": 2.707, "mean_bond_length_angstrom": 2.728, "formation_energy_ev_per_atom": -0.044, "bulk_modulus_gpa": 18.992, "shear_modulus_gpa": 10.322, "failures": [], "structure_from_the_learned_potential": {"cubic_cell_side_angstrom": 14.234, "positions_angstrom": {"S": [[11.921, 5.908, 7.431], [9.189, 8.228, 9.338], [2.759, 11.254, 12.55], [6.41, 0.979, 0.627], [13.585, 13.893, 1.304], [0.087, 3.022, 0.848], [9.854, 12.541, 7.77], [7.089, 8.199, 6.313], [3.509, 1.046, 9.382], [7.331, 13.288, 4.563], [0.344, 6.466, 9.687], [1.349, 8.163, 13.166], [12.846, 8.11, 1.26], [2.753, 12.553, 1.519], [10.471, 1.388, 4.684], [13.89, 12.175, 11.675], [10.739, 9.352, 6.588], [14.116, 1.144, 9.856], [10.792, 13.986, 10.91], [12.244, 8.708, 12.068], [5.763, 6.561, 9.883], [11.088, 5.849, 10.999], [10.741, 12.172, 4.459], [10.21, 2.054, 8.136], [11.337, 3.926, 13.667], [8.449, 4.844, 8.541], [1.869, 0.884, 13.062], [13.183, 2.595, 6.308], [1.366, 12.408, 8.222]], "Sb": [[1.626, 13.732, 10.359], [7.802, 13.228, 9.193], [3.762, 7.86, 7.535], [7.653, 2.253, 3.083], [4.767, 4.153, 7.053], [11.181, 3.409, 11.259], [10.212, 10.121, 12.14], [5.621, 9.826, 3.572], [4.794, 2.572, 13.553], [6.655, 3.278, 9.149], [13.34, 7.825, 4.917], [0.388, 5.937, 12.745], [1.573, 0.646, 1.338], [4.231, 7.489, 11.555], [4.785, 2.021, 3.312], [8.032, 4.551, 1.38], [14.064, 2.163, 12.141], [9.052, 11.076, 5.989], [1.379, 3.636, 4.317], [13.312, 11.935, 7.501], [2.405, 8.985, 9.79], [12.478, 7.581, 9.175], [3.991, 13.06, 13.617], [4.061, 4.713, 3.881], [3.22, 12.577, 5.668], [7.861, 1.304, 7.412], [6.177, 9.007, 8.463], [2.481, 3.128, 8.507], [4.844, 1.456, 6.103], [6.665, 6.556, 2.978], [0.391, 10.91, 2.476], [4.155, 9.525, 1.116], [9.305, 7.343, 6.972], [1.928, 1.481, 6.201], [13.706, 9.791, 13.741], [3.27, 9.659, 5.344], [12.034, 9.682, 3.051], [7.841, 14.16, 13.158], [8.999, 12.848, 2.84], [10.548, 1.872, 0.511], [6.191, 11.303, 14.208], [6.958, 4.339, 12.954], [5.124, 12.713, 3.28], [12.249, 14.208, 13.13], [3.684, 4.934, 0.996], [4.02, 11.371, 10.38], [10.296, 6.465, 1.02], [13.708, 4.332, 8.306], [11.949, 11.914, 10.27], [12.655, 2.149, 2.553], [8.504, 6.248, 10.649], [5.579, 7.146, 0.327], [0.82, 5.355, 1.352], [11.668, 0.644, 6.744], [8.444, 2.302, 11.527], [9.31, 7.793, 3.432], [1.555, 8.417, 3.426], [10.664, 3.723, 5.631]], "Te": [[1.222, 5.531, 6.382], [8.509, 7.993, 13.417], [11.031, 11.628, 0.122], [0.051, 9.247, 7.218], [5.718, 0.252, 11.272], [11.926, 4.898, 3.273], [8.354, 10.113, 2.043], [5.855, 11.895, 7.592], [7.821, 4.206, 5.165], [0.606, 12.851, 4.505], [2.873, 4.891, 11.756], [6.37, 10.215, 11.586]]}}, "structure_relaxed_by_dft": {"cubic_cell_side_angstrom": 14.438, "positions_angstrom": {"S": [[11.998, 5.896, 7.825], [9.298, 8.454, 9.382], [2.753, 11.395, 12.766], [6.827, 0.788, 0.376], [13.923, 14.27, 1.308], [0.143, 3.147, 0.898], [10.179, 12.964, 7.544], [7.337, 8.765, 6.34], [3.663, 1.146, 9.575], [7.447, 13.461, 4.481], [0.219, 6.58, 9.982], [1.5, 8.103, 13.324], [13.425, 8.378, 1.55], [2.897, 12.922, 1.494], [10.731, 1.404, 4.844], [14.222, 12.13, 11.524], [10.903, 9.555, 6.276], [14.433, 1.229, 10.046], [11.145, 14.102, 11.023], [12.461, 8.537, 12.661], [5.779, 6.72, 9.858], [11.022, 5.937, 11.373], [10.823, 12.529, 4.185], [10.328, 2.156, 8.283], [11.394, 3.982, 14.004], [8.514, 4.974, 8.739], [1.941, 0.796, 13.225], [13.373, 2.865, 6.422], [1.378, 12.727, 8.226]], "Sb": [[1.592, 13.842, 10.453], [8.255, 13.561, 9.002], [4.061, 8.246, 7.632], [7.951, 2.324, 2.769], [4.831, 4.23, 7.122], [11.524, 3.559, 11.575], [10.435, 9.94, 12.856], [5.221, 10.038, 3.71], [5.253, 2.037, 13.281], [6.677, 3.365, 9.17], [13.525, 7.776, 5.558], [0.459, 5.904, 12.858], [1.733, 0.788, 1.304], [4.39, 7.536, 11.721], [5.084, 1.744, 3.321], [7.39, 4.57, 1.037], [14.393, 2.167, 12.381], [9.087, 11.189, 5.583], [1.424, 3.863, 4.443], [13.518, 12.137, 7.553], [2.566, 9.022, 9.991], [12.406, 7.484, 9.767], [4.117, 13.153, 13.805], [4.154, 4.413, 3.632], [3.352, 12.919, 5.666], [8.065, 1.522, 7.383], [6.427, 9.623, 8.48], [2.611, 3.156, 8.726], [4.849, 1.485, 6.175], [5.599, 7.129, 3.662], [0.374, 11.209, 2.632], [3.866, 9.67, 1.144], [9.474, 7.662, 7.0], [1.956, 1.684, 6.255], [14.176, 9.756, 14.02], [2.985, 10.01, 5.618], [12.116, 10.143, 2.908], [8.447, 14.317, 13.129], [8.968, 12.894, 2.585], [10.911, 1.761, 0.488], [6.144, 11.236, 0.124], [7.23, 4.043, 12.657], [5.199, 13.046, 3.233], [12.631, 14.407, 13.264], [3.579, 4.762, 0.805], [4.004, 11.467, 10.641], [9.749, 6.212, 1.229], [13.964, 4.479, 8.398], [12.185, 11.967, 10.262], [12.96, 2.135, 2.578], [8.256, 6.524, 10.659], [5.295, 7.142, 0.816], [0.854, 5.512, 1.302], [11.742, 0.61, 6.98], [8.953, 2.161, 11.398], [8.504, 6.894, 3.814], [1.237, 8.702, 3.732], [11.05, 3.762, 5.692]], "Te": [[1.234, 5.993, 6.437], [8.438, 8.2, 13.942], [11.488, 11.593, 0.481], [14.319, 9.403, 7.773], [6.159, 0.081, 11.353], [11.988, 4.872, 3.23], [8.502, 10.082, 2.881], [6.023, 12.322, 7.626], [8.01, 4.267, 4.879], [0.854, 13.428, 4.364], [2.963, 4.943, 11.811], [6.398, 10.345, 11.869]]}}, "run_times": ["melt and quench on a learned NEP in LAMMPS, and an anneal on PET-MAD-S 1.6, 6 runs (99 to 101 atoms): 964 to 1,378 s each on 4 vCPUs (AMD EPYC).", "r²SCAN+rVV10 relaxation in VASP, 6 runs (99 to 101 atoms): 595 to 1,883 s each on 16 vCPUs (AMD EPYC).", "r²SCAN response to a field in VASP, with no result, 3 runs: 148 to 6,172 s each on 16 vCPUs (AMD EPYC).", "r²SCAN+rVV10 elastic constants in VASP, 6 runs (99 to 101 atoms): 772 to 4,244 s each on 16 vCPUs (AMD EPYC, Intel Xeon).", "HSE06 levels in VASP, 4 runs (99 to 101 atoms): 155 to 190 s each on 16 vCPUs (AMD EPYC, Intel Xeon).", "r²SCAN optical spectrum in VASP, 4 runs (99 to 101 atoms): 380 to 905 s each on 16 vCPUs (AMD EPYC, Intel Xeon).", "r²SCAN response to a field in VASP (101 atoms): 4,075 s on 16 vCPUs (AMD EPYC).", "r²SCAN+rVV10 force constants in VASP (101 atoms): 733 s on 16 vCPUs (AMD EPYC)."]}